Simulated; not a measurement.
{"subject": "Diffusion of one Al adatom on Al(111) under 1.5% of biaxial compression", "series": ["Adatoms on Al(111) under 1.5% of biaxial compression, in which the adatom changes", "Al adatoms on Al(111), under strain, in which the biaxial strain changes"], "substrate": "The cell has Al₆₄ and one adatom, in 11.11 × 11.11 Å at 60°, and is 22.4 Å high. It was cut from the fcc crystal (a = 3.990 Å in r²SCAN+rVV10), with close-packed rows along x, and its lowest 32 atoms are held. The clean slab was relaxed in each semilocal method, also from one random shake, which found nothing lower by over 0.02 eV. No other reconstruction was tried, whatever the real face does.", "method": {"r²SCAN+rVV10": "Plane-wave PAW in the DFT code, with a cutoff of 450 eV (the middle of a smooth one), 3 × 3 k-points centred on Γ, Gaussian smearing of 0.15 eV extrapolated to zero, and a dipole correction. Sites and saddles were run without spin, unless a test of each found a lower magnetic state. Each site and saddle is converged to 0.03 eV/Å on DFT's own forces, and each saddle's DFT curvature along its path is negative or nearly zero, unless a doubt says otherwise. Forces had an SCF tolerance of 1e-6 eV an atom, which is looser than the default. Each energy had the default, and the program's search for lower electronic states.", "PBEsol": "Converged in the same way at its own lattice constant (+0.6%), with a cutoff of 420 eV. Its points began at r²SCAN+rVV10's, and it had no search of its own for other sites or paths.", "RPBE": "Converged in the same way at its own lattice constant (+1.9%), with a cutoff of 420 eV. Its points began at r²SCAN+rVV10's, and it had no search of its own for other sites or paths.", "search": "The learned potential PET-MAD-S v1.6.0, corrected to this case's 10 r²SCAN+rVV10 points, proposed the structures. From 6 unlike places it found 2 sites and traced 2 paths between sites, and 4 exchanges with one surface atom, of which DFT followed the lowest if it came within about 0.6 eV of the hops. Every energy here is DFT's, but which sites a saddle joins, and the stability of each point in other directions, rest on that corrected potential.", "left_out": "The energies have no zero-point or thermal part, and no spin–orbit coupling. The cell is neutral, and the surface has no defects but those named."}, "known_errors": ["No measurement on a strained, capped, alloyed or partly covered metal was compared. Against 87 measured barriers on flat faces, mostly of metals, r²SCAN+rVV10's median error is 26% (0.08 eV), more often too high than too low, which misses our mark of 20%. Between cases that share an adatom or a substrate and differ by over 0.1 eV, it has the right order in 169 of 186 pairs, with a mean error of 47% of the mean difference. The measurements have errors too, and those of different laboratories sometimes differ severalfold. On the 67 that all three have, the median errors are 25% in r²SCAN+rVV10, 26% in PBEsol and 19% in RPBE.", "Against 26 measured adsorption energies of metal atoms, nearly all on metals, r²SCAN+rVV10's median error is 26% (0.53 eV; always guessing the measured median gives 15%), and it binds too strongly in 21. That misses our mark of 10%.", "A harder search from other starts, begun on another potential, was made for 24 random cases of this sort. It changed none of 31 barriers by over 0.03 eV, and 2 more had a value in only one of the searches. Rearranged structures are only met by chance, and it met one over 0.1 eV below the usual search's lowest in 1 of those cases. In one its lowest site was 1.6 eV (20%) higher.", "In 15 random cases on flat metals, two more layers with a finer k-mesh and more vacuum changed barriers by a mean of 0.01 eV (2% of their mean size) and at most 0.03 eV, and adsorption energies by a mean of 0.04 eV (1% or less of their mean size) and at most 0.14 eV. In 1 case the larger cell gave no barrier. In one more the two cells' lowest sites were unlike structures, 2.8 eV apart.", "In 11 random cases on flat metals, a wider cell changed barriers by a mean of 0.01 eV (3% of their mean size) and at most 0.07 eV, and adsorption energies by a mean of 0.04 eV (1% of their mean size) and at most 0.11 eV. In one more the two cells' lowest sites were unlike structures, 1.1 eV apart."], "meanings": "An adsorption energy is from the clean slab and the free atom, and is negative where the atom binds. A barrier for hopping is the highest saddle on the lowest route that was found from the adatom's lowest site to a copy of it, less that site's energy. A structure counts as rearranged, and not as a site, if an atom of the slab has left its place, or if the adatom lies over 2 Å below where it would touch the slab from above (by covalent radii).", "energies_eV": {"barrier for hopping, in the easiest direction": {"r²SCAN+rVV10": 0.036, "PBEsol": 0.026, "RPBE": 0.028}, "adsorption energy": {"r²SCAN+rVV10": -2.732, "PBEsol": -2.885, "RPBE": -2.389}}, "agreement_between_methods": ["The barrier for hopping spans 0.010 eV among these 3 methods, or 33% of their mean size.", "The adsorption energy spans 0.496 eV among these 3 methods, or 19% of their mean size.", "They agree on the sign of each energy that more than one of them gives."], "rates_per_second": {"about": "At 25, 100, 250 and 400 °C, for crossing one copy of that saddle from the site that its barrier counts from, by transition-state theory with no tunnelling or recrossing. Every method takes r²SCAN+rVV10's prefactors, which treat the adatom alone, on a held slab, as a quantum harmonic oscillator. The prefactors haven't been checked against measurements, and an error of 0.1 eV in a barrier changes a rate 49-fold at 25 °C and 5.6-fold at 400 °C.", "hopping, in the easiest direction": {"prefactor": "3.3e12, 3.3e12, 3.3e12, 3.3e12 (from vibrations of 3.9, 3.9 and 6.7 THz at the site, and 4.6 and 6.6 THz across the saddle)", "note": "The barrier is under 3 kT from 25 °C in r²SCAN+rVV10, PBEsol and RPBE. The motion is then no longer by separate hops, and the rate is only a scale.", "r²SCAN+rVV10": "8.1e11, 1.1e12, 1.5e12, 1.8e12", "PBEsol": "1.2e12, 1.5e12, 1.8e12, 2.1e12", "RPBE": "1.1e12, 1.4e12, 1.8e12, 2.0e12", "fastest_over_slowest": "1.5, 1.4, 1.2, 1.2"}}, "routes_in_r²SCAN+rVV10": {"barrier for hopping, in the easiest direction": "Routes of this height span the whole plane. On the corrected potential one of them has 2 moves, of 1.6 and 1.6 Å, and advances by (2.8, 0.0) Å."}, "sites_and_saddles_in_r²SCAN+rVV10": {"lowest site": {"place": "an hcp hollow (above an atom of the second layer)", "nearest_neighbours_A": "3 Al at 2.65", "height_over_the_clean_slab's_outermost_atom_A": 1.98, "most_displaced_atom_of_the_slab": "Al, by 0.10 Å", "adatom's_Hirshfeld_moment_muB": 0.0, "change_in_the_work_function_eV": -0.01, "atoms_around_the_adatom_A": "Al 0.00 0.00 0.00; Al 0.00 -1.68 -2.05; Al 1.45 0.84 -2.05; Al -1.45 0.84 -2.05; Al 2.80 -1.61 -1.98; Al -2.80 -1.61 -1.98; Al 0.00 3.24 -1.98"}, "saddle of the hop": {"energy_over_the_lowest_site_eV": 0.036, "place": "0.4 Å from an fcc hollow (above no atom of the second layer)", "nearest_neighbours_A": "2 Al at 2.62, 1 Al at 2.77", "height_over_the_clean_slab's_outermost_atom_A": 1.99, "most_displaced_atom_of_the_slab": "Al, by 0.15 Å", "adatom's_Hirshfeld_moment_muB": 0.0, "change_in_the_work_function_eV": 0.01, "adatom's_rough_share_of_the_motion_along_the_path": 0.77, "atoms_around_the_adatom_A": "Al 0.00 0.00 0.00; Al 1.50 -0.46 -2.10; Al -1.50 -0.46 -2.10; Al 0.00 1.96 -1.96; Al 0.00 -2.80 -1.95; Al 2.80 1.98 -2.01; Al -2.81 1.98 -2.01"}, "other site 1": {"energy_over_the_lowest_site_eV": 0.029, "place": "an fcc hollow (above no atom of the second layer)", "nearest_neighbours_A": "3 Al at 2.66", "height_over_the_clean_slab's_outermost_atom_A": 2.02, "most_displaced_atom_of_the_slab": "Al, by 0.09 Å", "adatom's_Hirshfeld_moment_muB": 0.0, "change_in_the_work_function_eV": 0.01, "atoms_around_the_adatom_A": "Al 0.00 0.00 0.00; Al -1.44 -0.83 -2.08; Al 1.45 -0.83 -2.07; Al 0.00 1.67 -2.07; Al 0.00 -3.22 -2.02; Al -2.78 1.61 -2.02; Al 2.79 1.61 -2.02"}}, "clean_surface": {"work_function_eV": {"r²SCAN+rVV10": 4.22, "PBEsol": 4.18, "RPBE": 4.03}}, "free_atom": {"moment_muB": {"r²SCAN+rVV10": 1.0, "PBEsol": 1.0, "RPBE": 1.0}}, "run_times": ["r²SCAN+rVV10 relaxation of a bulk metal in the DFT code (1 atoms): 7 s on 8 vCPUs (AMD EPYC).", "r²SCAN+rVV10 relaxation of a clean slab (64 atoms): 66 s on 16 vCPUs (AMD EPYC).", "search for sites and paths on the learned potential PET-MAD-S v1.6.0 (65 atoms): 228 s on 8 vCPUs (Intel Xeon).", "r²SCAN+rVV10 single points that steer the search in the DFT code, 2 runs (65 atoms): 13 to 46 s each on 16 vCPUs (AMD EPYC).", "search for sites and paths on the learned potential PET-MAD-S v1.6.0, corrected to the DFT points so far, 4 runs (65 atoms): 90 to 250 s each on 8 vCPUs (AMD EPYC, Intel Xeon).", "r²SCAN+rVV10 points that settle a minimum, and its search for lower states, in the DFT code, 2 runs (65 atoms): 105 to 122 s each on 16 vCPUs (AMD EPYC).", "r²SCAN+rVV10 points that settle a saddle, and its search for lower states, in the DFT code (65 atoms): 114 s on 16 vCPUs (AMD EPYC).", "r²SCAN+rVV10 single point of a clean slab, with the search for lower states, in the DFT code (64 atoms): 95 s on 16 vCPUs (AMD EPYC).", "r²SCAN+rVV10 states of a free atom in the DFT code (1 atoms): 222 s on 8 vCPUs (AMD EPYC).", "r²SCAN+rVV10 single points for the adatom's vibrations in the DFT code, 2 runs (65 atoms): 61 to 209 s each on 16 vCPUs (AMD EPYC, Intel Xeon).", "PBEsol relaxation of a bulk metal in the DFT code (1 atoms): 5 s on 8 vCPUs (AMD EPYC).", "PBEsol relaxation of a clean slab, 2 runs (64 atoms): 21 to 75 s each on 16 vCPUs (AMD EPYC 9755, Intel Xeon).", "PBEsol single point of a clean slab, with the search for lower states, in the DFT code (64 atoms): 82 s on 16 vCPUs (AMD EPYC 9755).", "PBEsol states of a free atom in the DFT code (1 atoms): 65 s on 8 vCPUs (AMD EPYC).", "PBEsol points that settle a minimum, and its search for lower states, in the DFT code, 2 runs (65 atoms): 58 to 106 s each on 16 vCPUs (AMD EPYC).", "PBEsol points that settle a saddle, and its search for lower states, in the DFT code (65 atoms): 60 s on 16 vCPUs (AMD EPYC).", "RPBE relaxation of a bulk metal in the DFT code (1 atoms): 6 s on 8 vCPUs (AMD EPYC).", "RPBE relaxation of a clean slab, 2 runs (64 atoms): 14 to 60 s each on 16 vCPUs (AMD EPYC, AMD EPYC 9755).", "RPBE single point of a clean slab, with the search for lower states, in the DFT code (64 atoms): 136 s on 16 vCPUs (AMD EPYC 9755).", "RPBE states of a free atom in the DFT code (1 atoms): 41 s on 8 vCPUs (AMD EPYC).", "RPBE points that settle a minimum, and its search for lower states, in the DFT code, 2 runs (65 atoms): 73 to 78 s each on 16 vCPUs (AMD EPYC, Intel Xeon).", "RPBE points that settle a saddle, and its search for lower states, in the DFT code (65 atoms): 82 s on 16 vCPUs (Intel Xeon)."]}